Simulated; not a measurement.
{"material": "amorphous Hf₀.₇Ti₀.₃O₂ on GaN", "family": "amorphous insulators on GaN and silicon carbide", "design": {"channel": "GaN", "host": "Hf", "guest": "Ti", "share": 0.3, "nitrogen": 0}, "what": "one periodic stack of amorphous Hf₀.₇Ti₀.₃O₂ and GaN(0001), with two interfaces", "formula": "Ga120Hf25Ti11H18N120O81", "method": "Quenched from the melt with the learned potential PET-MAD, and partly relaxed in r²SCAN with the channel's inner planes held. The barriers use this stack's line-up, HSE06 edges for the channel, and dielectric-dependent PBE0 edges for the vibrating glass. The channel is two mirrored halves, whose backs are capped with hydrogen and face each other across a gap.", "check_against_measurements": {"summary": "Barriers for holes were compared with 18 photoemission values from three groups, mostly of simple oxides on GaN. A change of insulator within one group's values was 0.63 eV off, against 1.03 eV for predicting no change, but among the metal oxides alone it was hardly better than predicting no change. Barriers for electrons failed the same check (1.6 eV off, no better than no change), and oxynitrides, the interface's own dipole and the other properties are unchecked.", "properties": {"barrier for holes": {"bar": "missed, with an error in a change of 0.63 eV, where 0.5 was allowed and predicting no change gives 1.03", "least_change_taken_as_resolved": "0.65 eV"}}, "failed": {"barrier for electrons": "an error in a change of 1.63 eV, against a bar of 0.50 and 1.60 for predicting no change"}}, "known_limit": "Against 12 measured cases on GaN and SiC, ten of this method's conduction edges were within about 0.8 eV, as often high as low. MgO's was about 3 eV too low, and that of an oxide of Al and Ti 1.5 eV too high. So a change in the barrier for electrons between insulators was no better than predicting none.", "caveats": ["By our own rule, a cell is partly crystallised if its cations' strongest Bragg peak is over half a perfect crystal's. Glassy ones have 0.15 to 0.4 of it, and some lie between.", "The hybrid's gaps of these glasses can miss those of real films by about 2 eV either way. Silica's is 9.9 eV against a measured 8.9 (Afanas'ev and Stesmans, 2000), and MgO's barriers on GaN are 2.3 eV for holes and 0.1 for electrons, against a measured 1.2 and 2.8 (Supardan and colleagues, 2019)."], "against_photoemission": "This very pair wasn't compared. In the check's HfO₂ on GaN, the barrier for holes is 0.31 eV above the median of 2 series of measurements (whose values span 1.3 eV). This design may miss by another amount.", "quench_ps": 13.8, "partly_crystallised": false, "strongest_bragg_peak_of_the_cations": 0.222, "barriers_ev": {"electrons": 1.182, "holes": 0.953}, "r2scan_gap_at_one_k_point_ev": 2.159, "largest_force_left_ev_angstrom": 0.052, "structure_from_learned_potential": {"lattice_angstrom": [[9.567, 5.524, 0.0], [-9.567, 5.524, 0.0], [0.0, 0.0, 45.184]], "sites_fractional": [["Ga", 0.003, 0.5061, 0.621], ["Ga", 0.1729, 0.8366, 0.6187], ["Ga", 0.002, 0.0049, 0.6212], ["Ga", 0.1687, 0.3389, 0.6226], ["Ga", 0.3379, 0.6696, 0.6205], ["Ga", 0.3337, 0.1662, 0.6209], ["Ga", 0.5032, 0.5, 0.622], ["Ga", 0.6682, 0.8327, 0.6205], ["Ga", 0.5053, 0.0031, 0.6205], ["Ga", 0.6673, 0.3349, 0.6221], ["Ga", 0.8355, 0.6694, 0.622], ["Ga", 0.8338, 0.1688, 0.6207], ["N", 0.1709, 0.6694, 0.6057], ["N", 0.3386, 0.0036, 0.6062], ["N", 0.1698, 0.1721, 0.6077], ["N", 0.3376, 0.5015, 0.6072], ["N", 0.5028, 0.8361, 0.6069], ["N", 0.5002, 0.3314, 0.6071], ["N", 0.6687, 0.6661, 0.607], ["N", 0.8352, 0.003, 0.6064], ["N", 0.6689, 0.1699, 0.6067], ["N", 0.8336, 0.5009, 0.6075], ["N", 0.0042, 0.8387, 0.6072], ["N", 0.0005, 0.3364, 0.6076], ["Ga", 0.1673, 0.6667, 0.563], ["Ga", 0.3344, 0.0009, 0.5632], ["Ga", 0.1672, 0.1677, 0.564], ["Ga", 0.3341, 0.4998, 0.564], ["Ga", 0.5003, 0.8336, 0.5635], ["Ga", 0.5002, 0.3331, 0.5639], ["Ga", 0.6668, 0.6662, 0.5638], ["Ga", 0.8337, 0.0005, 0.5635], ["Ga", 0.6671, 0.1675, 0.5636], ["Ga", 0.8332, 0.4999, 0.564], ["Ga", 0.0001, 0.8341, 0.5637], ["Ga", 0.0002, 0.3337, 0.564], ["N", 0.0, 0.5, 0.5493], ["N", 0.1667, 0.8333, 0.5493], ["N", 0.0, 0.0, 0.5493], ["N", 0.1667, 0.3333, 0.5493], ["N", 0.3333, 0.6667, 0.5493], ["N", 0.3333, 0.1667, 0.5493], ["N", 0.5, 0.5, 0.5493], ["N", 0.6667, 0.8333, 0.5493], ["N", 0.5, 0.0, 0.5493], ["N", 0.6667, 0.3333, 0.5493], ["N", 0.8333, 0.6667, 0.5493], ["N", 0.8333, 0.1667, 0.5493], ["Ga", 0.0, 0.5, 0.506], ["Ga", 0.1667, 0.8333, 0.506], ["Ga", 0.0, 0.0, 0.506], ["Ga", 0.1667, 0.3333, 0.506], ["Ga", 0.3333, 0.6667, 0.506], ["Ga", 0.3333, 0.1667, 0.506], ["Ga", 0.5, 0.5, 0.506], ["Ga", 0.6667, 0.8333, 0.506], ["Ga", 0.5, 0.0, 0.506], ["Ga", 0.6667, 0.3333, 0.506], ["Ga", 0.8333, 0.6667, 0.506], ["Ga", 0.8333, 0.1667, 0.506], ["N", 0.1667, 0.6667, 0.4918], ["N", 0.3333, 1.0, 0.4918], ["N", 0.1667, 0.1667, 0.4918], ["N", 0.3333, 0.5, 0.4918], ["N", 0.5, 0.8333, 0.4918], ["N", 0.5, 0.3333, 0.4918], ["N", 0.6667, 0.6667, 0.4918], ["N", 0.8333, 1.0, 0.4918], ["N", 0.6667, 0.1667, 0.4918], ["N", 0.8333, 0.5, 0.4918], ["N", 0.0, 0.8333, 0.4918], ["N", 1.0, 0.3333, 0.4918], ["Ga", 0.1667, 0.6667, 0.4485], ["Ga", 0.3333, 1.0, 0.4485], ["Ga", 0.1667, 0.1667, 0.4485], ["Ga", 0.3333, 0.5, 0.4485], ["Ga", 0.5, 0.8333, 0.4485], ["Ga", 0.5, 0.3333, 0.4485], ["Ga", 0.6667, 0.6667, 0.4485], ["Ga", 0.8333, 1.0, 0.4485], ["Ga", 0.6667, 0.1667, 0.4485], ["Ga", 0.8333, 0.5, 0.4485], ["Ga", 0.0, 0.8333, 0.4485], ["Ga", 1.0, 0.3333, 0.4485], ["N", 0.0, 0.5, 0.4344], ["N", 0.1667, 0.8333, 0.4344], ["N", 0.0, 0.0, 0.4344], ["N", 0.1667, 0.3333, 0.4344], ["N", 0.3333, 0.6667, 0.4344], ["N", 0.3333, 0.1667, 0.4344], ["N", 0.5, 0.5, 0.4344], ["N", 0.6667, 0.8333, 0.4344], ["N", 0.5, 0.0, 0.4344], ["N", 0.6667, 0.3333, 0.4344], ["N", 0.8333, 0.6667, 0.4344], ["N", 0.8333, 0.1667, 0.4344], ["Ga", 0.0, 0.5, 0.391], ["Ga", 0.1667, 0.8333, 0.391], ["Ga", 0.0, 0.0, 0.391], ["Ga", 0.1667, 0.3333, 0.391], ["Ga", 0.3333, 0.6667, 0.391], ["Ga", 0.3333, 0.1667, 0.391], ["Ga", 0.5, 0.5, 0.391], ["Ga", 0.6667, 0.8333, 0.391], ["Ga", 0.5, 0.0, 0.391], ["Ga", 0.6667, 0.3333, 0.391], ["Ga", 0.8333, 0.6667, 0.391], ["Ga", 0.8333, 0.1667, 0.391], ["N", 0.1667, 0.6667, 0.3769], ["N", 0.3333, 1.0, 0.3769], ["N", 0.1667, 0.1667, 0.3769], ["N", 0.3333, 0.5, 0.3769], ["N", 0.5, 0.8333, 0.3769], ["N", 0.5, 0.3333, 0.3769], ["N", 0.6667, 0.6667, 0.3769], ["N", 0.8333, 1.0, 0.3769], ["N", 0.6667, 0.1667, 0.3769], ["N", 0.8333, 0.5, 0.3769], ["N", 0.0, 0.8333, 0.3769], ["N", 1.0, 0.3333, 0.3769], ["H", 0.3333, 1.0, 0.3543], ["H", 0.1667, 0.1667, 0.3543], ["H", 0.3333, 0.5, 0.3543], ["H", 0.5, 0.8333, 0.3543], ["H", 0.6667, 0.6667, 0.3543], ["H", 0.6667, 0.1667, 0.3543], ["H", 0.8333, 0.5, 0.3543], ["H", 0.0, 0.8333, 0.3543], ["H", 1.0, 0.3333, 0.3543], ["Ga", 0.9996, 0.4919, 0.002], ["Ga", 0.1586, 0.8254, 0.9996], ["Ga", 0.9987, 0.9982, 1.0], ["Ga", 0.1629, 0.3257, 0.9992], ["Ga", 0.3291, 0.6671, 0.9986], ["Ga", 0.3388, 0.1633, 0.9976], ["Ga", 0.496, 0.4951, 0.001], ["Ga", 0.6605, 0.8309, 0.9997], ["Ga", 0.4962, 0.995, 0.0027], ["Ga", 0.6683, 0.3348, 0.0024], ["Ga", 0.8261, 0.6637, 0.0019], ["Ga", 0.8272, 0.1641, 0.0006], ["N", 0.1635, 0.6636, 0.0145], ["N", 0.3256, 0.9924, 0.0135], ["N", 0.1707, 0.1618, 0.0131], ["N", 0.3284, 0.4983, 0.0125], ["N", 0.4954, 0.828, 0.015], ["N", 0.4982, 0.3306, 0.0146], ["N", 0.661, 0.6651, 0.0148], ["N", 0.8293, 0.9963, 0.0133], ["N", 0.662, 0.1651, 0.0156], ["N", 0.8357, 0.5012, 0.0146], ["N", 0.9953, 0.829, 0.0145], ["N", 0.9976, 0.3257, 0.0157], ["Ga", 0.167, 0.6669, 0.0575], ["Ga", 0.3317, 0.9993, 0.0571], ["Ga", 0.1679, 0.1662, 0.0567], ["Ga", 0.3321, 0.5, 0.0567], ["Ga", 0.4994, 0.832, 0.0578], ["Ga", 0.4991, 0.3325, 0.0576], ["Ga", 0.6658, 0.6668, 0.0578], ["Ga", 0.8328, 0.9995, 0.057], ["Ga", 0.6667, 0.1666, 0.0582], ["Ga", 0.8342, 0.5005, 0.058], ["Ga", 0.0, 0.8331, 0.0575], ["Ga", 0.0, 0.332, 0.0579], ["N", 0.0, 0.5, 0.0716], ["N", 0.1667, 0.8333, 0.0716], ["N", 0.0, 0.0, 0.0716], ["N", 0.1667, 0.3333, 0.0716], ["N", 0.3333, 0.6667, 0.0716], ["N", 0.3333, 0.1667, 0.0716], ["N", 0.5, 0.5, 0.0716], ["N", 0.6667, 0.8333, 0.0716], ["N", 0.5, 0.0, 0.0716], ["N", 0.6667, 0.3333, 0.0716], ["N", 0.8333, 0.6667, 0.0716], ["N", 0.8333, 0.1667, 0.0716], ["Ga", 0.0, 0.5, 0.115], ["Ga", 0.1667, 0.8333, 0.115], ["Ga", 0.0, 0.0, 0.115], ["Ga", 0.1667, 0.3333, 0.115], ["Ga", 0.3333, 0.6667, 0.115], ["Ga", 0.3333, 0.1667, 0.115], ["Ga", 0.5, 0.5, 0.115], ["Ga", 0.6667, 0.8333, 0.115], ["Ga", 0.5, 0.0, 0.115], ["Ga", 0.6667, 0.3333, 0.115], ["Ga", 0.8333, 0.6667, 0.115], ["Ga", 0.8333, 0.1667, 0.115], ["N", 0.1667, 0.6667, 0.1291], ["N", 0.3333, 1.0, 0.1291], ["N", 0.1667, 0.1667, 0.1291], ["N", 0.3333, 0.5, 0.1291], ["N", 0.5, 0.8333, 0.1291], ["N", 0.5, 0.3333, 0.1291], ["N", 0.6667, 0.6667, 0.1291], ["N", 0.8333, 1.0, 0.1291], ["N", 0.6667, 0.1667, 0.1291], ["N", 0.8333, 0.5, 0.1291], ["N", 0.0, 0.8333, 0.1291], ["N", 1.0, 0.3333, 0.1291], ["Ga", 0.1667, 0.6667, 0.1724], ["Ga", 0.3333, 1.0, 0.1724], ["Ga", 0.1667, 0.1667, 0.1724], ["Ga", 0.3333, 0.5, 0.1724], ["Ga", 0.5, 0.8333, 0.1724], ["Ga", 0.5, 0.3333, 0.1724], ["Ga", 0.6667, 0.6667, 0.1724], ["Ga", 0.8333, 1.0, 0.1724], ["Ga", 0.6667, 0.1667, 0.1724], ["Ga", 0.8333, 0.5, 0.1724], ["Ga", 0.0, 0.8333, 0.1724], ["Ga", 1.0, 0.3333, 0.1724], ["N", 0.0, 0.5, 0.1866], ["N", 0.1667, 0.8333, 0.1866], ["N", 0.0, 0.0, 0.1866], ["N", 0.1667, 0.3333, 0.1866], ["N", 0.3333, 0.6667, 0.1866], ["N", 0.3333, 0.1667, 0.1866], ["N", 0.5, 0.5, 0.1866], ["N", 0.6667, 0.8333, 0.1866], ["N", 0.5, 0.0, 0.1866], ["N", 0.6667, 0.3333, 0.1866], ["N", 0.8333, 0.6667, 0.1866], ["N", 0.8333, 0.1667, 0.1866], ["Ga", 0.0, 0.5, 0.2299], ["Ga", 0.1667, 0.8333, 0.2299], ["Ga", 0.0, 0.0, 0.2299], ["Ga", 0.1667, 0.3333, 0.2299], ["Ga", 0.3333, 0.6667, 0.2299], ["Ga", 0.3333, 0.1667, 0.2299], ["Ga", 0.5, 0.5, 0.2299], ["Ga", 0.6667, 0.8333, 0.2299], ["Ga", 0.5, 0.0, 0.2299], ["Ga", 0.6667, 0.3333, 0.2299], ["Ga", 0.8333, 0.6667, 0.2299], ["Ga", 0.8333, 0.1667, 0.2299], ["N", 0.1667, 0.6667, 0.2441], ["N", 0.3333, 1.0, 0.2441], ["N", 0.1667, 0.1667, 0.2441], ["N", 0.3333, 0.5, 0.2441], ["N", 0.5, 0.8333, 0.2441], ["N", 0.5, 0.3333, 0.2441], ["N", 0.6667, 0.6667, 0.2441], ["N", 0.8333, 1.0, 0.2441], ["N", 0.6667, 0.1667, 0.2441], ["N", 0.8333, 0.5, 0.2441], ["N", 0.0, 0.8333, 0.2441], ["N", 1.0, 0.3333, 0.2441], ["H", 0.3333, 1.0, 0.2667], ["H", 0.1667, 0.1667, 0.2667], ["H", 0.3333, 0.5, 0.2667], ["H", 0.5, 0.8333, 0.2667], ["H", 0.6667, 0.6667, 0.2667], ["H", 0.6667, 0.1667, 0.2667], ["H", 0.8333, 0.5, 0.2667], ["H", 0.0, 0.8333, 0.2667], ["H", 1.0, 0.3333, 0.2667], ["Ti", 0.8131, 0.4752, 0.7341], ["O", 0.4291, 0.4931, 0.8562], ["O", 0.3207, 0.8872, 0.8222], ["O", 0.8727, 0.6816, 0.6613], ["Hf", 0.3005, 0.2992, 0.8441], ["Hf", 0.793, 0.2271, 0.7887], ["O", 0.4045, 0.163, 0.9587], ["O", 0.3161, 0.7021, 0.9581], ["Ti", 0.0144, 0.3277, 0.7262], ["O", 0.5222, 0.4732, 0.6615], ["O", 0.727, 0.7598, 0.8477], ["O", 0.5417, 0.6747, 0.7438], ["O", 0.2067, 0.8496, 0.6602], ["O", 0.6512, 0.4445, 0.72], ["Hf", 0.8957, 0.7487, 0.8635], ["O", 0.2022, 0.6441, 0.7842], ["O", 0.3335, 0.9299, 0.72], ["O", 0.3458, 0.3032, 0.7043], ["O", 0.1849, 0.4519, 0.7186], ["Hf", 0.9893, 0.2882, 0.9376], ["O", 0.1019, 0.7854, 0.8573], ["O", 0.1359, 0.2862, 0.9599], ["O", 0.0046, 0.3402, 0.7666], ["O", 0.2668, 0.1053, 0.8201], ["O", 0.0456, 0.0047, 0.7884], ["O", 0.959, 0.3315, 0.8217], ["O", 0.5794, 0.063, 0.7922], ["Hf", 0.03, 0.7241, 0.6857], ["O", 0.8478, 0.4686, 0.7738], ["Hf", 0.4298, 0.7812, 0.8012], ["Ti", 0.4783, 0.5343, 0.77], ["O", 0.9288, 0.7088, 0.8145], ["O", 0.5054, 0.1664, 0.7073], ["O", 0.616, 0.8043, 0.9585], ["Ti", 0.556, 0.1763, 0.9419], ["O", 0.4449, 0.7646, 0.8476], ["O", 0.9941, 0.1706, 0.7095], ["Hf", 0.4659, 0.1163, 0.82], ["O", 0.8145, 0.8152, 0.772], ["O", 0.9868, 0.9332, 0.8414], ["O", 0.509, 0.492, 0.9603], ["O", 0.9204, 0.5837, 0.9206], ["O", 0.62, 0.3313, 0.9099], ["Ti", 0.3545, 0.0001, 0.6814], ["Hf", 0.2235, 0.7543, 0.7467], ["Hf", 0.8159, 0.9896, 0.6841], ["O", 0.4671, 0.2676, 0.8497], ["O", 0.04, 0.5473, 0.661], ["Hf", 0.8369, 0.9335, 0.8122], ["O", 0.1525, 0.1045, 0.741], ["O", 0.5675, 0.1015, 0.8559], ["O", 0.5649, 0.06, 0.912], ["O", 0.7958, 0.6635, 0.9599], ["O", 0.6551, 0.3164, 0.6634], ["O", 0.0287, 0.4756, 0.9621], ["Hf", 0.5472, 0.6831, 0.8702], ["O", 0.7016, 0.2307, 0.7477], ["Ti", 0.5133, 0.3552, 0.6888], ["Ti", 0.1862, 0.5299, 0.6794], ["Hf", 0.5002, 0.0692, 0.7484], ["O", 0.1622, 0.3612, 0.6631], ["Ti", 0.7426, 0.4998, 0.931], ["O", 0.3175, 0.1369, 0.6634], ["O", 0.2948, 0.7717, 0.9034], ["O", 0.1508, 0.6549, 0.7095], ["O", 0.0929, 0.9247, 0.703], ["O", 0.4336, 0.8543, 0.7591], ["O", 0.146, 0.2679, 0.8687], ["O", 0.5062, 0.0185, 0.6625], ["O", 0.3537, 0.3534, 0.7612], ["Hf", 0.6879, 0.8762, 0.7506], ["Hf", 0.7673, 0.5205, 0.8078], ["O", 0.622, 0.828, 0.797], ["Ti", 0.2441, 0.1799, 0.7763], ["Hf", 0.9917, 0.8901, 0.7467], ["Hf", 0.1437, 0.4485, 0.8001], ["O", 0.1639, 0.5423, 0.8457], ["O", 0.9121, 0.1735, 0.9003], ["Hf", 0.6957, 0.1988, 0.6919], ["O", 0.2031, 0.2991, 0.8062], ["O", 0.8173, 0.0614, 0.7784], ["Hf", 0.1171, 0.8925, 0.8145], ["O", 0.3362, 0.6566, 0.6613], ["O", 0.1112, 0.7856, 0.9578], ["O", 0.685, 0.8402, 0.6603], ["O", 0.6925, 0.3517, 0.9613], ["O", 0.6317, 0.8784, 0.8959], ["O", 0.7967, 0.0499, 0.8404], ["O", 0.6824, 0.3062, 0.8168], ["Hf", 0.7191, 0.0729, 0.8778], ["O", 0.8049, 0.1533, 0.6623], ["O", 0.8813, 0.3757, 0.7096], ["Ti", 0.584, 0.6416, 0.9377], ["Hf", 0.4899, 0.8571, 0.9292], ["O", 0.6796, 0.608, 0.9075], ["Hf", 0.6573, 0.3249, 0.8662], ["Ti", 0.9661, 0.8129, 0.9411], ["O", 0.0843, 0.4626, 0.9063], ["Hf", 0.1583, 0.1426, 0.6948], ["O", 0.1331, 0.8453, 0.7688], ["O", 0.8171, 0.2968, 0.8734], ["O", 0.515, 0.9994, 0.9625], ["O", 0.6773, 0.0158, 0.7154], ["O", 0.3967, 0.1348, 0.7738], ["O", 0.9857, 0.9603, 0.9601], ["Hf", 0.253, 0.7402, 0.8596], ["O", 0.8349, 0.8932, 0.7205], ["O", 0.7741, 0.5285, 0.8548], ["O", 0.9286, 0.669, 0.728], ["O", 0.456, 0.6442, 0.9135], ["Hf", 0.0203, 0.3466, 0.8674], ["O", 0.957, 0.8411, 0.9031], ["O", 0.0009, 0.0394, 0.6617], ["Hf", 0.1344, 0.6323, 0.9335], ["O", 0.6074, 0.5236, 0.7924], ["O", 0.8206, 0.1805, 0.9608], ["O", 0.3739, 0.5737, 0.797]]}, "structure_after_r2scan": {"lattice_angstrom": [[9.567, 5.524, 0.0], [-9.567, 5.524, 0.0], [0.0, 0.0, 45.184]], "sites_fractional": [["Ga", 0.0029, 0.5056, 0.6207], ["Ga", 0.1743, 0.8385, 0.6185], ["Ga", 0.002, 0.0061, 0.6211], ["Ga", 0.1692, 0.3382, 0.6231], ["Ga", 0.3363, 0.6687, 0.6212], ["Ga", 0.3346, 0.1681, 0.6211], ["Ga", 0.5037, 0.5012, 0.6218], ["Ga", 0.6682, 0.8333, 0.6203], ["Ga", 0.5044, 0.0041, 0.6206], ["Ga", 0.6669, 0.3362, 0.6214], ["Ga", 0.8372, 0.6707, 0.6215], ["Ga", 0.8342, 0.1689, 0.6197], ["N", 0.1709, 0.6702, 0.6059], ["N", 0.3394, 0.0058, 0.606], ["N", 0.1704, 0.1726, 0.6077], ["N", 0.337, 0.5018, 0.6074], ["N", 0.5013, 0.8361, 0.6073], ["N", 0.5002, 0.333, 0.6068], ["N", 0.6696, 0.667, 0.6069], ["N", 0.8353, 0.0029, 0.606], ["N", 0.6684, 0.1704, 0.6064], ["N", 0.8343, 0.5016, 0.6072], ["N", 0.0058, 0.8406, 0.607], ["N", 0.0023, 0.3369, 0.6075], ["Ga", 0.1674, 0.6668, 0.5632], ["Ga", 0.3346, 0.0014, 0.5631], ["Ga", 0.1673, 0.168, 0.5641], ["Ga", 0.3338, 0.4998, 0.5642], ["Ga", 0.4999, 0.8336, 0.5638], ["Ga", 0.5, 0.3333, 0.5638], ["Ga", 0.6669, 0.6662, 0.5638], ["Ga", 0.8337, 0.0003, 0.5633], ["Ga", 0.6667, 0.1674, 0.5635], ["Ga", 0.8333, 0.5, 0.5639], ["Ga", 0.0004, 0.8345, 0.5637], ["Ga", 0.0008, 0.3339, 0.564], ["N", 0.0, 0.5, 0.5493], ["N", 0.1667, 0.8333, 0.5493], ["N", 0.0, 0.0, 0.5493], ["N", 0.1667, 0.3333, 0.5493], ["N", 0.3333, 0.6667, 0.5493], ["N", 0.3333, 0.1667, 0.5493], ["N", 0.5, 0.5, 0.5493], ["N", 0.6667, 0.8333, 0.5493], ["N", 0.5, 0.0, 0.5493], ["N", 0.6667, 0.3333, 0.5493], ["N", 0.8333, 0.6667, 0.5493], ["N", 0.8333, 0.1667, 0.5493], ["Ga", 0.0, 0.5, 0.506], ["Ga", 0.1667, 0.8333, 0.506], ["Ga", 0.0, 0.0, 0.506], ["Ga", 0.1667, 0.3333, 0.506], ["Ga", 0.3333, 0.6667, 0.506], ["Ga", 0.3333, 0.1667, 0.506], ["Ga", 0.5, 0.5, 0.506], ["Ga", 0.6667, 0.8333, 0.506], ["Ga", 0.5, 0.0, 0.506], ["Ga", 0.6667, 0.3333, 0.506], ["Ga", 0.8333, 0.6667, 0.506], ["Ga", 0.8333, 0.1667, 0.506], ["N", 0.1667, 0.6667, 0.4918], ["N", 0.3333, 1.0, 0.4918], ["N", 0.1667, 0.1667, 0.4918], ["N", 0.3333, 0.5, 0.4918], ["N", 0.5, 0.8333, 0.4918], ["N", 0.5, 0.3333, 0.4918], ["N", 0.6667, 0.6667, 0.4918], ["N", 0.8333, 1.0, 0.4918], ["N", 0.6667, 0.1667, 0.4918], ["N", 0.8333, 0.5, 0.4918], ["N", 0.0, 0.8333, 0.4918], ["N", 1.0, 0.3333, 0.4918], ["Ga", 0.1667, 0.6667, 0.4485], ["Ga", 0.3333, 1.0, 0.4485], ["Ga", 0.1667, 0.1667, 0.4485], ["Ga", 0.3333, 0.5, 0.4485], ["Ga", 0.5, 0.8333, 0.4485], ["Ga", 0.5, 0.3333, 0.4485], ["Ga", 0.6667, 0.6667, 0.4485], ["Ga", 0.8333, 1.0, 0.4485], ["Ga", 0.6667, 0.1667, 0.4485], ["Ga", 0.8333, 0.5, 0.4485], ["Ga", 0.0, 0.8333, 0.4485], ["Ga", 1.0, 0.3333, 0.4485], ["N", 0.0, 0.5, 0.4344], ["N", 0.1667, 0.8333, 0.4344], ["N", 0.0, 0.0, 0.4344], ["N", 0.1667, 0.3333, 0.4344], ["N", 0.3333, 0.6667, 0.4344], ["N", 0.3333, 0.1667, 0.4344], ["N", 0.5, 0.5, 0.4344], ["N", 0.6667, 0.8333, 0.4344], ["N", 0.5, 0.0, 0.4344], ["N", 0.6667, 0.3333, 0.4344], ["N", 0.8333, 0.6667, 0.4344], ["N", 0.8333, 0.1667, 0.4344], ["Ga", 0.0, 0.5, 0.391], ["Ga", 0.1667, 0.8333, 0.391], ["Ga", 0.0, 0.0, 0.391], ["Ga", 0.1667, 0.3333, 0.391], ["Ga", 0.3333, 0.6667, 0.391], ["Ga", 0.3333, 0.1667, 0.391], ["Ga", 0.5, 0.5, 0.391], ["Ga", 0.6667, 0.8333, 0.391], ["Ga", 0.5, 0.0, 0.391], ["Ga", 0.6667, 0.3333, 0.391], ["Ga", 0.8333, 0.6667, 0.391], ["Ga", 0.8333, 0.1667, 0.391], ["N", 0.1667, 0.6667, 0.3769], ["N", 0.3333, 1.0, 0.3769], ["N", 0.1667, 0.1667, 0.3769], ["N", 0.3333, 0.5, 0.3769], ["N", 0.5, 0.8333, 0.3769], ["N", 0.5, 0.3333, 0.3769], ["N", 0.6667, 0.6667, 0.3769], ["N", 0.8333, 1.0, 0.3769], ["N", 0.6667, 0.1667, 0.3769], ["N", 0.8333, 0.5, 0.3769], ["N", 0.0, 0.8333, 0.3769], ["N", 1.0, 0.3333, 0.3769], ["H", 0.3333, 1.0, 0.3543], ["H", 0.1667, 0.1667, 0.3543], ["H", 0.3333, 0.5, 0.3543], ["H", 0.5, 0.8333, 0.3543], ["H", 0.6667, 0.6667, 0.3543], ["H", 0.6667, 0.1667, 0.3543], ["H", 0.8333, 0.5, 0.3543], ["H", 0.0, 0.8333, 0.3543], ["H", 1.0, 0.3333, 0.3543], ["Ga", 0.0002, 0.4922, 0.0018], ["Ga", 0.1589, 0.826, 0.9995], ["Ga", 0.9988, 0.9987, 0.9999], ["Ga", 0.1632, 0.3259, 0.9987], ["Ga", 0.3297, 0.6679, 0.9984], ["Ga", 0.3395, 0.164, 0.9972], ["Ga", 0.4965, 0.4956, 0.0006], ["Ga", 0.6608, 0.8311, 0.9992], ["Ga", 0.4965, 0.9956, 0.0022], ["Ga", 0.6687, 0.335, 0.0022], ["Ga", 0.8268, 0.6641, 0.0018], ["Ga", 0.8278, 0.1644, 0.0003], ["N", 0.164, 0.6641, 0.0144], ["N", 0.3263, 0.9931, 0.0133], ["N", 0.1712, 0.1624, 0.0129], ["N", 0.3291, 0.4986, 0.0123], ["N", 0.4964, 0.8289, 0.0147], ["N", 0.499, 0.3313, 0.0144], ["N", 0.6614, 0.6655, 0.0145], ["N", 0.8293, 0.9964, 0.0132], ["N", 0.6625, 0.1654, 0.0153], ["N", 0.8361, 0.5014, 0.0145], ["N", 0.9959, 0.8297, 0.0144], ["N", 0.9982, 0.3261, 0.0155], ["Ga", 0.1669, 0.667, 0.0574], ["Ga", 0.3318, 0.9994, 0.057], ["Ga", 0.168, 0.1663, 0.0565], ["Ga", 0.3321, 0.5, 0.0565], ["Ga", 0.4995, 0.8322, 0.0576], ["Ga", 0.4992, 0.3326, 0.0575], ["Ga", 0.6657, 0.667, 0.0576], ["Ga", 0.8326, 0.9994, 0.0569], ["Ga", 0.6667, 0.1666, 0.058], ["Ga", 0.8342, 0.5005, 0.0579], ["Ga", 0.0, 0.8332, 0.0575], ["Ga", 0.0001, 0.332, 0.0578], ["N", 0.0, 0.5, 0.0716], ["N", 0.1667, 0.8333, 0.0716], ["N", 0.0, 0.0, 0.0716], ["N", 0.1667, 0.3333, 0.0716], ["N", 0.3333, 0.6667, 0.0716], ["N", 0.3333, 0.1667, 0.0716], ["N", 0.5, 0.5, 0.0716], ["N", 0.6667, 0.8333, 0.0716], ["N", 0.5, 0.0, 0.0716], ["N", 0.6667, 0.3333, 0.0716], ["N", 0.8333, 0.6667, 0.0716], ["N", 0.8333, 0.1667, 0.0716], ["Ga", 0.0, 0.5, 0.115], ["Ga", 0.1667, 0.8333, 0.115], ["Ga", 0.0, 0.0, 0.115], ["Ga", 0.1667, 0.3333, 0.115], ["Ga", 0.3333, 0.6667, 0.115], ["Ga", 0.3333, 0.1667, 0.115], ["Ga", 0.5, 0.5, 0.115], ["Ga", 0.6667, 0.8333, 0.115], ["Ga", 0.5, 0.0, 0.115], ["Ga", 0.6667, 0.3333, 0.115], ["Ga", 0.8333, 0.6667, 0.115], ["Ga", 0.8333, 0.1667, 0.115], ["N", 0.1667, 0.6667, 0.1291], ["N", 0.3333, 1.0, 0.1291], ["N", 0.1667, 0.1667, 0.1291], ["N", 0.3333, 0.5, 0.1291], ["N", 0.5, 0.8333, 0.1291], ["N", 0.5, 0.3333, 0.1291], ["N", 0.6667, 0.6667, 0.1291], ["N", 0.8333, 1.0, 0.1291], ["N", 0.6667, 0.1667, 0.1291], ["N", 0.8333, 0.5, 0.1291], ["N", 0.0, 0.8333, 0.1291], ["N", 1.0, 0.3333, 0.1291], ["Ga", 0.1667, 0.6667, 0.1724], ["Ga", 0.3333, 1.0, 0.1724], ["Ga", 0.1667, 0.1667, 0.1724], ["Ga", 0.3333, 0.5, 0.1724], ["Ga", 0.5, 0.8333, 0.1724], ["Ga", 0.5, 0.3333, 0.1724], ["Ga", 0.6667, 0.6667, 0.1724], ["Ga", 0.8333, 1.0, 0.1724], ["Ga", 0.6667, 0.1667, 0.1724], ["Ga", 0.8333, 0.5, 0.1724], ["Ga", 0.0, 0.8333, 0.1724], ["Ga", 1.0, 0.3333, 0.1724], ["N", 0.0, 0.5, 0.1866], ["N", 0.1667, 0.8333, 0.1866], ["N", 0.0, 0.0, 0.1866], ["N", 0.1667, 0.3333, 0.1866], ["N", 0.3333, 0.6667, 0.1866], ["N", 0.3333, 0.1667, 0.1866], ["N", 0.5, 0.5, 0.1866], ["N", 0.6667, 0.8333, 0.1866], ["N", 0.5, 0.0, 0.1866], ["N", 0.6667, 0.3333, 0.1866], ["N", 0.8333, 0.6667, 0.1866], ["N", 0.8333, 0.1667, 0.1866], ["Ga", 0.0, 0.5, 0.2299], ["Ga", 0.1667, 0.8333, 0.2299], ["Ga", 0.0, 0.0, 0.2299], ["Ga", 0.1667, 0.3333, 0.2299], ["Ga", 0.3333, 0.6667, 0.2299], ["Ga", 0.3333, 0.1667, 0.2299], ["Ga", 0.5, 0.5, 0.2299], ["Ga", 0.6667, 0.8333, 0.2299], ["Ga", 0.5, 0.0, 0.2299], ["Ga", 0.6667, 0.3333, 0.2299], ["Ga", 0.8333, 0.6667, 0.2299], ["Ga", 0.8333, 0.1667, 0.2299], ["N", 0.1667, 0.6667, 0.2441], ["N", 0.3333, 1.0, 0.2441], ["N", 0.1667, 0.1667, 0.2441], ["N", 0.3333, 0.5, 0.2441], ["N", 0.5, 0.8333, 0.2441], ["N", 0.5, 0.3333, 0.2441], ["N", 0.6667, 0.6667, 0.2441], ["N", 0.8333, 1.0, 0.2441], ["N", 0.6667, 0.1667, 0.2441], ["N", 0.8333, 0.5, 0.2441], ["N", 0.0, 0.8333, 0.2441], ["N", 1.0, 0.3333, 0.2441], ["H", 0.3333, 1.0, 0.2667], ["H", 0.1667, 0.1667, 0.2667], ["H", 0.3333, 0.5, 0.2667], ["H", 0.5, 0.8333, 0.2667], ["H", 0.6667, 0.6667, 0.2667], ["H", 0.6667, 0.1667, 0.2667], ["H", 0.8333, 0.5, 0.2667], ["H", 0.0, 0.8333, 0.2667], ["H", 1.0, 0.3333, 0.2667], ["Ti", 0.8157, 0.4966, 0.7318], ["O", 0.4265, 0.4944, 0.8546], ["O", 0.3109, 0.8878, 0.8234], ["O", 0.8809, 0.6872, 0.6604], ["Hf", 0.2971, 0.2982, 0.8437], ["Hf", 0.7884, 0.1926, 0.7957], ["O", 0.4054, 0.166, 0.9584], ["O", 0.3174, 0.702, 0.958], ["Ti", 0.9873, 0.3156, 0.7297], ["O", 0.5195, 0.4767, 0.6613], ["O", 0.7232, 0.7613, 0.8481], ["O", 0.5404, 0.6645, 0.7422], ["O", 0.2138, 0.8576, 0.6596], ["O", 0.6477, 0.4554, 0.7194], ["Hf", 0.8906, 0.746, 0.8641], ["O", 0.197, 0.6478, 0.7839], ["O", 0.3343, 0.9352, 0.7202], ["O", 0.3462, 0.3102, 0.7048], ["O", 0.1556, 0.4428, 0.7202], ["Hf", 0.9897, 0.2889, 0.9373], ["O", 0.0901, 0.7744, 0.8568], ["O", 0.1383, 0.2897, 0.9593], ["O", 0.9952, 0.3306, 0.7701], ["O", 0.2613, 0.1065, 0.8188], ["O", 0.0368, 0.9981, 0.7884], ["O", 0.9596, 0.3336, 0.8235], ["O", 0.5605, 0.0317, 0.7963], ["Hf", 0.0385, 0.74, 0.6852], ["O", 0.847, 0.4954, 0.7702], ["Hf", 0.4349, 0.7948, 0.801], ["Ti", 0.4788, 0.5389, 0.7716], ["O", 0.9155, 0.7134, 0.8141], ["O", 0.5124, 0.1733, 0.7088], ["O", 0.618, 0.8064, 0.9578], ["Ti", 0.5567, 0.1784, 0.9415], ["O", 0.442, 0.7662, 0.847], ["O", 0.984, 0.1716, 0.7096], ["Hf", 0.4586, 0.114, 0.8203], ["O", 0.8107, 0.8065, 0.7701], ["O", 0.9832, 0.9323, 0.8421], ["O", 0.5117, 0.4938, 0.9598], ["O", 0.9214, 0.5845, 0.9199], ["O", 0.6216, 0.3349, 0.9099], ["Ti", 0.3532, 0.0094, 0.6828], ["Hf", 0.2243, 0.7575, 0.7463], ["Hf", 0.8149, 0.9918, 0.6837], ["O", 0.4593, 0.2612, 0.8509], ["O", 0.0349, 0.5377, 0.661], ["Hf", 0.8308, 0.9151, 0.8109], ["O", 0.1493, 0.1146, 0.7414], ["O", 0.5661, 0.1015, 0.856], ["O", 0.5701, 0.0645, 0.9117], ["O", 0.801, 0.6646, 0.96], ["O", 0.6514, 0.32, 0.6624], ["O", 0.0272, 0.4759, 0.9619], ["Hf", 0.5413, 0.6825, 0.8694], ["O", 0.7064, 0.2138, 0.7566], ["Ti", 0.5128, 0.361, 0.689], ["Ti", 0.1755, 0.5218, 0.6803], ["Hf", 0.5098, 0.0703, 0.7498], ["O", 0.1621, 0.3519, 0.6642], ["Ti", 0.7447, 0.5013, 0.931], ["O", 0.3215, 0.1471, 0.6635], ["O", 0.2947, 0.7754, 0.9034], ["O", 0.1485, 0.6596, 0.7089], ["O", 0.1029, 0.9402, 0.702], ["O", 0.4368, 0.85, 0.7571], ["O", 0.1452, 0.2716, 0.8682], ["O", 0.5045, 0.026, 0.6624], ["O", 0.3641, 0.355, 0.762], ["Hf", 0.6823, 0.8658, 0.749], ["Hf", 0.7632, 0.5165, 0.8071], ["O", 0.6158, 0.8108, 0.7956], ["Ti", 0.2477, 0.1845, 0.7763], ["Hf", 0.993, 0.8967, 0.7461], ["Hf", 0.1426, 0.4543, 0.8007], ["O", 0.1635, 0.5463, 0.8457], ["O", 0.9107, 0.1752, 0.8993], ["Hf", 0.6893, 0.1955, 0.6889], ["O", 0.2039, 0.3037, 0.8057], ["O", 0.8119, 0.0422, 0.7767], ["Hf", 0.1101, 0.8895, 0.8146], ["O", 0.3258, 0.6479, 0.6619], ["O", 0.1125, 0.7877, 0.9579], ["O", 0.6835, 0.8426, 0.6598], ["O", 0.6939, 0.3517, 0.9611], ["O", 0.6292, 0.8805, 0.8948], ["O", 0.7854, 0.0542, 0.835], ["O", 0.6767, 0.3013, 0.8164], ["Hf", 0.7182, 0.0732, 0.8761], ["O", 0.8052, 0.1551, 0.6607], ["O", 0.8608, 0.3682, 0.7111], ["Ti", 0.5836, 0.6431, 0.937], ["Hf", 0.4905, 0.86, 0.9286], ["O", 0.6834, 0.6118, 0.9075], ["Hf", 0.6541, 0.3241, 0.8659], ["Ti", 0.968, 0.8164, 0.9414], ["O", 0.0859, 0.466, 0.9066], ["Hf", 0.1566, 0.1593, 0.6946], ["O", 0.1329, 0.8488, 0.7682], ["O", 0.814, 0.2958, 0.8729], ["O", 0.5134, 0.0004, 0.962], ["O", 0.6755, 0.0204, 0.714], ["O", 0.4025, 0.1352, 0.7743], ["O", 0.9854, 0.9639, 0.9599], ["Hf", 0.25, 0.7427, 0.8596], ["O", 0.8336, 0.8936, 0.7193], ["O", 0.771, 0.5269, 0.8544], ["O", 0.9326, 0.688, 0.7255], ["O", 0.4553, 0.6455, 0.9128], ["Hf", 0.0203, 0.3503, 0.868], ["O", 0.9597, 0.8429, 0.9034], ["O", 0.9997, 0.043, 0.6613], ["Hf", 0.1361, 0.6342, 0.9337], ["O", 0.6016, 0.5235, 0.7956], ["O", 0.822, 0.1793, 0.9604], ["O", 0.3677, 0.5781, 0.7955]]}, "definitions": "The barrier for holes is the channel's valence edge less the insulator's, and that for electrons is the insulator's conduction edge less the channel's. By our own rule, the glass's valence edge passes over one filled level for every 20 anions, which in oxides usually puts it 0.2 to 0.7 eV under the highest, and with nitrogen can put it further. Its conduction edge passes over up to as many empty levels that are spread over fewer than ten atoms.", "run_times": ["r²SCAN and HSE06 on the channel's crystal (4 atoms): 11 s on 16 vCPUs (Intel Xeon).", "melt, quench and vibrations of the glass with PET-MAD, 6 runs (99 atoms): 1,071 to 1,687 s each on 4 vCPUs (AMD EPYC, Intel Xeon).", "r²SCAN relaxation of the glass in the DFT code, 6 runs (99 atoms): 210 to 593 s each on 16 vCPUs (AMD EPYC).", "levels of the glass in the DFT code, once with HSE06 and twice with dielectric-dependent PBE0, 6 runs (99 atoms): 359 to 707 s each on 16 vCPUs (AMD EPYC, Intel Xeon).", "melt and quench of the insulator on the channel with PET-MAD, 10 runs (285 atoms): 760 to 2,083 s each on 16 vCPUs (AMD EPYC, Intel Xeon).", "r²SCAN relaxation of the stack in the DFT code, 10 runs (375 atoms): 418 to 1,786 s each on 16 vCPUs (AMD EPYC, Intel Xeon)."]}